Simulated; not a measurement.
{"formula": "YbNi4Au", "space_group": "F-43m", "property": "surface energy and work function", "of": {"face": "(1 1 0)", "terminations": ["2 Ni, with YbNi2Au at 1.22 Å beneath it as cut", "YbNi2Au, with 2 Ni at 1.22 Å beneath it as cut"]}, "method": {"name": "r²SCAN on a slab", "program": "dft", "known_error": "In our r²SCAN tests on four faces of Fe and Ni, work functions were 0.25 to 1.0 eV too low, and Fe's mean surface energy matched measurement; other magnets' are untested."}, "notes": ["The slab was started in the crystal's magnetic order, and no other was tried at the face.", "Its f electrons can settle in other orbitals than the crystal's, which isn't checked directly. In our tests that moved a metal's surface energy by about 0.1 J/m², and made an oxide's far too high.", "The surface stress is rough: in our test on one face of a metal, it went from 0.8 to 1.9 N/m with the mesh and the thickness.", "The moments are sizes, for each element's outermost atoms, however deep those lie. Each is within a sphere whose radius is about 0.4 of its atom's shortest bond, so a change in that bond at the face changes the value by that alone.", "The cut breaks 20.9 Ni–Au (2.86 Å), 20.9 Yb–Ni (2.86 Å), 17.9 Ni–Ni (2.42 to 2.45 Å) and 6.0 Yb–Au (2.98 Å) bonds per nm², for the two new faces together.", "The slab's two sides differ, so its energy and stress are their means, and any pair of numbers is in the order of the terminations.", "The slab is bare and stoichiometric. A learned potential (PET-OMat) chose its cut and starting positions, from which r²SCAN relaxed it, with its middle held. A reconstruction may have been missed, and no other thickness was tried.", "The values leave out spin–orbit coupling.", "The remaining notes are on the crystal's structure and ground state.", "r²SCAN binds trivalent Yb too weakly, by about 0.6 eV for each Yb atom beyond its usual error, and divalent YbCl₂ by 0.4, in our tests against measurement. It also puts Yb's filled 4f levels too high, which narrows the gap of a compound of divalent Yb or closes it.", "r²SCAN can give a metal moments that are too large, or that the real one lacks, and can choose the wrong order."], "caution": "Some of these results are doubtful; see the notes after them.", "values": {"mean_surface_energy_J_per_m2": 1.78, "work_function_eV": [4.09, 3.67], "mean_tensile_surface_stress_averaged_over_directions_N_per_m": 1.5, "outer_atoms_move_out_from_slab_middle_A": [{"Ni": -0.17}, {"Ni": -0.11, "Au": -0.2, "Yb": 0.12}], "moment_within_spheres_of_topmost_atoms_μB": [{"Ni": 0.68, "Yb": 0.44}, {"Ni": 0.71, "Yb": 0.3}], "their_moment_within_spheres_in_the_crystal_μB": [{"Ni": 0.49, "Yb": 0.53}, {"Ni": 0.49, "Yb": 0.53}]}, "structure": {"cell": {"a": 6.89}, "sites": [["Yb", "4a", 0, 0, 0], ["Ni", "16e", 0.6244, 0.6244, 0.6244], ["Au", "4c", 0.25, 0.25, 0.25]], "relaxed_in": "r²SCAN", "starting_structure": "a calculated one from the Materials Project", "slab": {"atoms": 30, "thickness_A": 12.2, "surface_cell": {"a": 4.87, "b": 6.89, "gamma": 90.0}}}, "ground_state": {"method": "r²SCAN", "program": "dft", "energy_above_hull_meV_per_atom": 67, "magnetic_order": "ferromagnetic", "kind_of_order_is_decided_in_this_method": false}, "notes_on_the_results": {"notes": ["Those differ slightly, which adds to the error of any difference between the runs, and can by itself fail a check.", "Another cut of this face gives 1.8 J/m².", "The remaining notes are on the crystal's structure and ground state.", "The magnetic order is undecided, since the lowest states are too close to rank with confidence.", "Spin–orbit coupling takes the ground state's density of states at the Fermi level from 1.56 to 1.98 per eV per atom. So large a change may come from a sharp peak, and is then unreliable."]}, "run_times": {"this_property": ["The learned potential PET-OMat, first guess at the structure, which DFT may not use (6 atoms): 9 s on 4 vCPUs (AMD EPYC).", "The learned potential PET-OMat, screening and relaxations of candidate slabs, 3 runs (at most 96 atoms): from 31 s (1 face) to 3.1 min (7 faces) on 16 vCPUs, summing to 4.2 min.", "r²SCAN relaxation in a fixed cell, 3 runs (spin-polarised, cell with vacuum, 5 steps): from 63 s (18 atoms, 64 k-points) to 3.6 min (30 atoms, 48 k-points) on 16 vCPUs (AMD EPYC), summing to 7.7 min.", "r²SCAN single point, 2 runs (18 atoms, 144 k-points, spin-polarised, cell with vacuum): 9.6 to 22 min each on 16 vCPUs (AMD EPYC).", "r²SCAN single point (30 atoms, 96 k-points, spin-polarised, cell with vacuum): 65 min on 32 vCPUs (Intel Xeon).", "r²SCAN single point, 2 runs (6 atoms, spin-polarised): 2.5 min (2,448 k-points) and 3.2 min (2,736 k-points) on 4 vCPUs (AMD EPYC).", "r²SCAN single point, 4 runs (spin-polarised): from 80 s (6 atoms, 2,592 k-points) to 4.3 min (30 atoms, 96 k-points, cell with vacuum) on 16 vCPUs (AMD EPYC), summing to 9.6 min.", "r²SCAN relaxation in a fixed cell (18 atoms, 64 k-points, spin-polarised, cell with vacuum, 5 steps): 41 min on 16 vCPUs (AMD EPYC).", "r²SCAN relaxation in a fixed cell (30 atoms, 48 k-points, spin-polarised, cell with vacuum, 5 steps): 4.6 h on 32 vCPUs (AMD EPYC).", "r²SCAN relaxation in a fixed cell, with its SCF unconverged (30 atoms, 48 k-points, spin-polarised, cell with vacuum): 18 min on 16 vCPUs (AMD EPYC).", "r²SCAN single point, with its SCF unconverged (30 atoms, 96 k-points, spin-polarised, cell with vacuum): 38 min on 16 vCPUs (AMD EPYC).", "Together these used 221 vCPU-hours.", "These runs were for 5 cuts of its faces together."]}}